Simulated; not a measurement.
{"formula": "Cd4TeSe3", "space_group": "R3m", "property": "point defect", "of": {"defect": "Ho on Cd's site", "site": ["Cd", "3a", 0, 0, 0.4943]}, "method": {"name": "HSE06 supercell at one k-point, with the atoms held where r²SCAN+rVV10 left them after a search in PBEsol, and corrected for its size, with the 4f electrons of Ho held in the core, as many as Ho³⁺ has", "program": "VASP 6.6.1, with our DFT code for the band gap and the permittivities, and pydefect 0.10.1 for the correction", "known_error": "This sort of defect wasn't checked systematically, but donors' levels deeper than 0.1 eV were 0.3 eV from measured ones on average, and anion vacancies' 0.5 eV; any level at which the 4f shell of Ho gains or loses an electron is missing, and so is any charge that needs one."}, "notes": ["Only the nearest neighbours are listed, so longer bonds may be left out.", "A shallow level's depth isn't the hybrid's own, since the model takes its mass and permittivity from the study in r²SCAN.", "The remaining notes are on the crystal's structure and ground state.", "The ground state's two gaps alone don't show whether spin–orbit coupling has inverted the bands.", "With spin–orbit coupling a gap in r²SCAN+rVV10 is usually too narrow, unless the bands are inverted, so it needn't be nearer the real one than the gap without."], "caution": "Some of these results are doubtful; see the notes after them.", "structure": {"cell": {"a": 4.388, "c": 42.991}, "sites": [["Cd", "3a", 0, 0, 0], ["Cd", "3a", 0, 0, 0.2419], ["Cd", "3a", 0, 0, 0.4943], ["Cd", "3a", 0, 0, 0.747], ["Te", "3a", 0, 0, 0.3074], ["Se", "3a", 0, 0, 0.0612], ["Se", "3a", 0, 0, 0.5559], ["Se", "3a", 0, 0, 0.8085]], "relaxed_in": "r²SCAN+rVV10", "starting_structure": "a calculated one from the Alexandria database"}, "values": {"host_band_gap_eV": 0.92, "stable_charges": [1, 0], "transition_levels": [{"charges": "+1/0", "above_valence_band_eV": 0.9, "below_conduction_band_eV": 0.01, "kind": "shallow donor"}]}, "ground_state": {"method": "r²SCAN+rVV10", "program": "our DFT code", "energy_above_hull_meV_per_atom": 14, "magnetic_order": "none"}, "notes_on_the_results": {"notes": ["Charges from +1 to −1 were calculated, in a supercell of 56 atoms whose images lie 11.6 Å apart. There, at one mean-value k-point, away from Γ, VASP relaxed ten defect structures with PBEsol, and then, with r²SCAN+rVV10, the best at each charge that the defect held. A relaxation stops, often at its first step in the second functional, once it is predicted to gain under 4 meV more in the first or 8 meV in the second, and that gain is counted. One that runs out of steps may have up to 50 meV left. The size correction (after Kumagai and Oba) uses a static permittivity of 9.8 to 10.0 by axis, from our DFT code's perturbation theory with r²SCAN. That functional gives this crystal a direct gap of only 0.53 eV, so the permittivity is a rough one, from a coarse k-mesh that avoids the points of high symmetry. Of three sites it is on the one that is lowest at a charge of +1, by 0.02 and 0.52 eV in PBEsol. Its other charges were started only there, and on another site its levels may differ. Of the four sites that Cd has, only three were calculated.", "VASP then ran HSE06 on two of the defect's structures and on the perfect cell, with the atoms held. Those are the states that were stable in r²SCAN or might become so, and the hybrid hasn't tested any other charge. The valence-band top is the perfect cell's highest level, moved by r²SCAN's step from its k-point to the true top, and the gap of 0.9 eV is HSE06's by our DFT code. These values leave out spin–orbit coupling, which narrows the ground state's gap by 0.26 eV.", "As the Fermi level rises through the gap, the defect's charge goes from +1 to 0. (+1/0) is shallow: no deeper state of its electron was found, and a hydrogen-like model with a calculated band mass of 0.11 free-electron masses binds it by roughly 0.015 eV. No negative state was found to be stable in the gap.", "Counting from the valence-band top, the study from r²SCAN+rVV10's energies, in the same gap, has (+1/0) shallow, about 0.015 eV from the conduction-band bottom by a hydrogen-like model.", "At a charge of +1, it has 4 Se at 2.72 Å, where Cd had 4 Se at 2.66 Å.", "In HSE06 some of the charge is in a band at a charge of 0, so that state is left out.", "The 4f electrons of Ho are held in the core, so any band edge, level or trapping that they would bring is left out. At a charge of −1 the extra electrons spread widely from each of the search's usual starting structures that settled in PBEsol, whose conduction band lies too low. So four distorted starting structures were relaxed again at a k-point where that band lies 0.60 eV higher. The lowest structure that kept those electrons localised gave no such state back at the usual k-point, with its atoms held. A DX centre isn't ruled out.", "These further numbers aren't settled. A state at a charge of 0 isn't counted, since some of the charge is in a band. If it is counted, then by HSE06's own states, at +1 and 0, (+1/0) lies 0.90 eV inside the conduction band. The energy of so spread an electron depends on the cell. At its one k-point, the perfect crystal's lowest empty level lies 1.16 eV above the conduction-band bottom, and the electron gains up to 0.08 eV by exchange with itself.", "The remaining notes are on the crystal's structure and ground state.", "Another structure of this formula, one from the Materials Project in space group Pmm2, lies 6 meV per atom below the crystal.", "In r²SCAN+rVV10, a gap as narrow as this crystal's is often half the real one, or less."]}, "run_times": {"this_property": ["Our DFT code, r²SCAN single point, 2 runs (8 atoms): 10 s (49 k-points) and 12 s (196 k-points) on 4 vCPUs (AMD EPYC).", "Our DFT code, r²SCAN single point with band energies, 3 runs (8 atoms): from 11 s (100 k-points, bands at 4 k-points) to 22 s (98 k-points, bands at 59 k-points) on 4 vCPUs (AMD EPYC), summing to 45 s.", "Our DFT code, HSE06 single point (8 atoms, 100 k-points): 40 min on 16 vCPUs (AMD EPYC).", "Our DFT code, r²SCAN DFPT permittivity and Born charges with their ground state (8 atoms, 49 k-points): 7.3 min on 4 vCPUs (AMD EPYC).", "Our DFT code, r²SCAN DFPT Γ-point phonons with their ground state (8 atoms, 49 k-points): 9.7 min on 16 vCPUs (AMD EPYC).", "pydefect, finite-size charge corrections, 11 runs: 2 to 4 s each on 4 vCPUs, summing to 32 s.", "Its runs, timed or not, include those on the perfect crystal, and the semilocal search for the defect's structures."]}}